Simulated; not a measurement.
{"formula": "BaLaON", "space_group": "R3m", "property": "elastic stiffness", "method": {"name": "r²SCAN, from the stresses under strains of about 1% with the atoms relaxed, at 0 K", "program": "dft", "known_error": "In our tests of r²SCAN on semiconductors and insulators without moments, the bulk modulus was typically 6% from the measured one (167 crystals), and the shear modulus 4%, mostly too high (57)."}, "notes": ["The constants are the independent ones, in Voigt's notation, with x along a and y in the plane of a and b.", "The first three moduli are a polycrystal's, as Hill's means of Reuss's and Voigt's bounds, and they give the sound speeds and the Debye temperature. The hydrostatic bulk modulus is a single crystal's, in the limit of zero pressure. The minimum conductivity is Cahill's estimate of what vibrations alone would carry in the same solid fully disordered, at high temperature, and isn't the crystal's.", "An elastically stable crystal can still have unstable vibrations.", "The remaining notes are on the crystal's structure and ground state.", "The gap in r²SCAN is typically 20 to 30% too narrow, by our tests."], "caution": "Some of these results are doubtful; see the notes after them.", "values": {"bulk_modulus_GPa": 93.5, "shear_modulus_GPa": 19.2, "young_modulus_GPa": 53.8, "poisson_ratio": 0.4, "elastically_stable": true, "elastic_constants_GPa": {"C11": 149, "C12": 77.4, "C13": 57.7, "C33": 159, "C44": 15.6, "C14": -20.0}, "density_g_per_cm3": 6.37, "hydrostatic_bulk_modulus_GPa": 93.5, "bulk_modulus_bounds_GPa": [93.5, 93.6], "shear_modulus_bounds_GPa": [7.4, 30.9], "universal_anisotropy_index": 16, "bulk_over_shear_modulus": 4.88, "young_moduli_along_x_y_z_GPa": [35.9, 35.9, 130], "linear_compressibilities_along_x_y_z_per_TPa": [3.46, 3.46, 3.77], "longitudinal_sound_speed_km_per_s": 4.32, "transverse_sound_speed_km_per_s": 1.73, "mean_sound_speed_km_per_s": 1.96, "debye_temperature_K": 216, "minimum_lattice_thermal_conductivity_W_per_m_K": 0.59}, "structure": {"cell": {"a": 3.808, "c": 19.06}, "sites": [["Ba", "3a", 0, 0, 0], ["La", "3a", 0, 0, 0.4983], ["O", "3a", 0, 0, 0.2483], ["N", "3a", 0, 0, 0.7696]], "relaxed_in": "r²SCAN", "starting_structure": "a calculated one from the Alexandria database"}, "ground_state": {"method": "r²SCAN", "program": "dft", "energy_above_hull_meV_per_atom": 45, "magnetic_order": "none"}, "notes_on_the_results": {"notes": ["The crystal is so anisotropic that its polycrystal's shear modulus, and what follows from that, is only a rough guide."]}, "run_times": {"this_property": ["r²SCAN relaxation in a fixed cell for the elastic constants, 5 runs (4 atoms, 256 k-points): from 11 s (1 step) to 43 s (5 steps) on 4 vCPUs (Intel Xeon), summing to 2.8 min."]}}